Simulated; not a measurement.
{"formula": "GaSnSe2", "space_group": "I4/mcm", "property": "relaxed structure and formation energy", "method": {"name": "r²SCAN+rVV10", "program": "dft"}, "notes": ["A learned potential took the relaxation's first steps, and DFT finished it. No distortion of lower symmetry was looked for, except any that an order of spins or orbitals brings, so the crystal may be unstable against one.", "The values with spin–orbit coupling rest on a further run, with no atom moved. All the others leave it out.", "The hull is built from a list of measured and predicted phases of these elements, in the same method. Most of those were relaxed by a learned potential and then loosely by DFT, which in a few left the potential's cell as it was.", "The states at the Fermi level are averaged over about 0.1 eV.", "The formation energy is relative to α-Ga, grey Sn and trigonal Se."], "structure": {"cell": {"a": 8.082, "c": 6.386}, "sites": [["Ga", "4b", 0, 0.5, 0.25], ["Sn", "4c", 0, 0, 0], ["Se", "8h", 0.162, 0.662, 0]], "relaxed_in": "r²SCAN+rVV10", "before_relaxation": {"source": "a calculated one from the Alexandria database", "space_group": "I4/mcm", "cell": {"a": 8.176, "c": 6.5}, "sites": [["Ga", "4b", 0, 0.5, 0.25], ["Sn", "4c", 0, 0, 0], ["Se", "8h", 0.1627, 0.6627, 0]]}}, "values": {"formation_energy_eV_per_atom": -0.487, "energy_above_hull_meV_per_atom": 91, "cohesive_energy_eV_per_atom": 3.46, "band_gap_eV": 0.0, "states_at_fermi_level_per_eV_per_atom": 0.3, "unenhanced_sommerfeld_coefficient_mJ_per_K2_per_mol_of_atoms": 0.7, "density_g_per_cm3": 5.51, "volume_Å3_per_atom": 26.07, "magnetic_order": "none", "formation_energy_with_spin_orbit_eV_per_atom": -0.483, "band_gap_with_spin_orbit_eV": 0.0, "states_at_fermi_level_with_spin_orbit_per_eV_per_atom": 0.3, "dimensions_of_bonding": 3, "is_polar": false, "nearest_neighbours_Å": {"Ga–Se": 2.44, "Sn–Se": 3.03}, "neighbours": {"Ga": "4 Se at 2.44 Å [GaSe₄ tetrahedron, angles 98 to 115°]", "Sn": "4 Se at 3.03 Å and 2 Sn at 3.19 Å", "Se": "2 Ga at 2.44 Å (82° apart) and 2 Sn at 3.03 Å"}, "shortest_distances_of_other_pairs_Å": {"Ga–Ga": 3.19}, "lowest_mixture_of_other_formulas": [{"formula": "GaSe", "space_group": "R3m", "share_of_atoms": 0.5, "formation_energy_eV_per_atom": -0.676, "structure_is_from": "the Materials Project"}, {"formula": "SnSe", "space_group": "Pnma", "share_of_atoms": 0.5, "formation_energy_eV_per_atom": -0.478, "structure_is_from": "the Materials Project"}], "energy_above_that_mixture_meV_per_atom": 91}, "notes_on_the_results": {"notes": ["Through its 4 Se, Ga shares edges with 2 Ga, and corners with 8 Sn. Through its 4 Se, Sn shares corners with 8 Ga and 4 Sn (Sn–Se–Sn 141°).", "Another structure of this formula, one from the Materials Project in space group Pmc2_1, lies 45 meV per atom above the crystal.", "No moments survive from a start with parallel spins.", "Its electrons could fill whole bands, but these overlap the next by at least 0.75 eV."], "on_the_method": {"known_error": "On compounds with a large volume per atom in our tests, it missed measured formation enthalpies by 0.06 eV per atom and volumes by 1.7% on average. Its competing phases and elements may have used any of our builds. Put on one zero, their energies agreed within 0.13 meV per atom in nine of ten, but about one magnetic run in fifty ended in another state."}}, "run_times": {"relaxation_and_ground_state": ["The learned potential PET-MAD, first guess at the structure, which DFT may not use (8 atoms): 10 s on 4 vCPUs (Intel Xeon).", "r²SCAN+rVV10 single point, 4 runs (8 atoms): from 9 s (45 k-points, spin-polarised) to 22 s (8×8×8 k-mesh) on 4 vCPUs (AMD EPYC), summing to 59 s.", "r²SCAN+rVV10 relaxation, 2 runs (8 atoms): 9 s (8×8×8 k-mesh, 4 steps) and 12 s (192 k-points, 6 steps) on 16 vCPUs (AMD EPYC).", "r²SCAN+rVV10 single point with band energies (8 atoms, 6×6×6 k-mesh, bands at 146 k-points): 5 s on 16 vCPUs (AMD EPYC).", "r²SCAN+rVV10 single point with density of states (8 atoms, 5×5×5 k-mesh, 10×10×10 k-mesh for the density of states): 14 s on 16 vCPUs (AMD EPYC).", "r²SCAN+rVV10+SOC single point with density of states (8 atoms, 5×5×5 k-mesh, 10×10×10 k-mesh for the density of states): 17 s on 16 vCPUs (AMD EPYC).", "Together these used 20 vCPU-minutes."]}}